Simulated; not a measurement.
{"formula": "Ba4AgAl", "space_group": "P4/mmm", "property": "relaxed structure and formation energy", "method": {"name": "r²SCAN+rVV10", "program": "dft", "known_error": "On layered crystals in our tests, it missed measured formation enthalpies by 0.08 eV per atom and volumes by 1.9% on average. Its competing phases and elements may have used any of our builds. Put on one zero, their energies agreed within 0.13 meV per atom in nine of ten, but about one magnetic run in fifty ended in another state."}, "notes": ["A learned potential took the relaxation's first steps, and DFT finished it. No distortion of lower symmetry was looked for, except any that an order of spins or orbitals brings, so the crystal may be unstable against one.", "The hull is built from a list of measured and predicted phases of these elements, in the same method. Most of those were relaxed by a learned potential and then loosely by DFT, which in a few left the potential's cell as it was.", "In our tests the cohesive energies of 22 transition metals missed by 0.4 eV per atom on average, and a compound carries its elements' errors in proportion.", "The states at the Fermi level are averaged over about 0.1 eV.", "A label such as Ba1 counts that element's sites, in the structure's order.", "The formation energy is relative to bcc Ba, fcc Ag and fcc Al.", "Our list of phases has no other structure of this formula, so none was compared.", "r²SCAN+rVV10 can give a metal moments that are too large, or that the real one lacks, and can choose the wrong order."], "structure": {"cell": {"a": 4.142, "c": 15.328}, "sites": [["Ba", "2g", 0, 0, 0.3714], ["Ba", "2h", 0.5, 0.5, 0.1248], ["Ag", "1a", 0, 0, 0], ["Al", "1d", 0.5, 0.5, 0.5]], "relaxed_in": "r²SCAN+rVV10", "before_relaxation": {"source": "a calculated one from the Alexandria database", "space_group": "P4/mmm", "cell": {"a": 4.203, "c": 15.195}, "sites": [["Ba", "2g", 0, 0, 0.3718], ["Ba", "2h", 0.5, 0.5, 0.1284], ["Ag", "1a", 0, 0, 0], ["Al", "1d", 0.5, 0.5, 0.5]]}}, "values": {"formation_energy_eV_per_atom": -0.136, "energy_above_hull_meV_per_atom": 35, "cohesive_energy_eV_per_atom": 2.77, "band_gap_eV": 0.0, "states_at_fermi_level_per_eV_per_atom": 0.73, "unenhanced_sommerfeld_coefficient_mJ_per_K2_per_mol_of_atoms": 1.73, "density_g_per_cm3": 4.32, "volume_Å3_per_atom": 43.82, "magnetic_order": "antiferromagnetic", "kind_of_order_is_decided_in_this_method": true, "net_moment_μB_per_formula_unit": 0.0, "dimensions_of_bonding": 2, "is_polar": false, "nearest_neighbours_Å": {"Ba–Ag": 3.5, "Ba–Al": 3.53}, "neighbours": {"Ba1": "4 Al at 3.53 Å and 5 Ba (1 at 3.94 and 4 at 4.14 Å)", "Ba2": "4 Ag at 3.50 Å and 5 Ba (1 at 3.83 and 4 at 4.14 Å)", "Ag": "8 Ba at 3.50 Å [cube]", "Al": "8 Ba at 3.53 Å [cube]"}, "lowest_mixture_of_other_formulas": [{"formula": "Ba", "share_of_atoms": 0.367}, {"formula": "BaAg", "space_group": "Pnma", "share_of_atoms": 0.333, "formation_energy_eV_per_atom": -0.242, "structure_is_from": "the Materials Project"}, {"formula": "Ba4Al5", "space_group": "P6_3/mmc", "share_of_atoms": 0.3, "formation_energy_eV_per_atom": -0.304, "structure_is_from": "the Materials Project"}], "energy_above_that_mixture_meV_per_atom": 35}, "notes_on_the_results": {"notes": ["The strongest bonds, judged by their lengths, form layers, and the shortest contact between those is Ba–Ba at 4.78 Å."]}, "run_times": {"relaxation_and_ground_state": ["The learned potential PET-MAD, first guess at the structure, which DFT may not use (6 atoms): 11 s on 4 vCPUs (AMD EPYC).", "r²SCAN+rVV10 single point, 4 runs (6 atoms): from 13 s (144 k-points, light settings) to 18 s (144 k-points, spin-polarised, light settings) on 4 vCPUs, summing to 63 s.", "r²SCAN+rVV10 single point, 6 runs (spin-polarised, light settings): from 17 s (12 atoms, 72 k-points) to 35 s (24 atoms, 49 k-points) on 16 vCPUs (AMD EPYC), summing to 2.6 min.", "r²SCAN+rVV10 relaxation, 4 runs (spin-polarised): from 20 s (6 atoms, 243 k-points, 6 steps) to 38 s (12 atoms, 162 k-points, 2 steps) on 16 vCPUs (AMD EPYC), summing to 1.9 min.", "r²SCAN+rVV10 single point with band energies (12 atoms, 162 k-points, bands at 75 k-points, spin-polarised): 51 s on 16 vCPUs (AMD EPYC).", "Together these used 90 vCPU-minutes."]}}